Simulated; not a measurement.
{"formula": "LaPd4P2", "space_group": "P4_2/mnm", "property": "Bader charges", "method": {"name": "r²SCAN, with Bader's analysis of the density", "program": "our DFT code", "known_error": "In our tests on over 100 crystals, our DFT code's and VASP's mean charges of an element differed by 0.01 e in the median, and by about 0.3 e at most, in perchlorates, where our DFT code's match a calculation with all the electrons."}, "notes": ["A Bader charge is not an oxidation state: in a salt it's usually smaller, and in an alloy it also counts how the atoms share the space.", "Our own script averages the atoms' charges, and gives any maximum of the density on a bond between two like atoms of a non-metal or metalloid to those atoms.", "Electrons between the atoms, as in an electride, count as an atom's unless the density has a maximum there."], "caution": "The crystal's structure or ground state is in some doubt; see the notes after the results.", "values": {"mean_charges_e": {"La": 1.64, "Pd": -0.17, "P": -0.49}, "mean_basin_volumes_Å3": {"La": 20.0, "Pd": 16.2, "P": 16.1}}, "structure": {"cell": {"a": 7.836, "c": 3.817}, "sites": [["La", "2a", 0, 0, 0], ["Pd", "8i", 0.1622, 0.5918, 0], ["P", "4f", 0.2795, 0.2795, 0]], "relaxed_in": "r²SCAN", "starting_structure": "a calculated one from the Alexandria database"}, "ground_state": {"method": "r²SCAN", "program": "our DFT code", "energy_above_hull_meV_per_atom": 56, "magnetic_order": "none"}, "notes_on_the_results": {"notes": ["The remaining notes are on the crystal's structure and ground state.", "The crystal lies 56 meV per atom above another structure of this formula, one built by analogy with a form of CePt₄P₂, in space group Pnma."]}, "run_times": {"this_property": ["Our DFT code, r²SCAN single point with Bader charges (14 atoms, 400 k-points): 39 s on 4 vCPUs (AMD EPYC)."]}}